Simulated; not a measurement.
{"formula": "TaCl4F", "space_group": "I-4", "property": "orbital make-up of the electronic states", "method": {"name": "r²SCAN+rVV10, with Löwdin's projections of the states", "program": "our DFT code", "known_error": "In our tests on 61 crystals, our DFT code and VASP agreed within 0.05 eV on a centre and 1 point on a share nine times in ten, but another choice of orbitals often changes a share by 10 to 60% of itself, and typically moves a centre by 0.1 eV, or by 0.3 for an early metal's d and 0.7 for a metal's p."}, "notes": ["Our DFT code projects the states on free atoms' orbitals, made orthogonal by Löwdin's method, and our own script averages over energy, so counts and shares are approximate.", "A shell's centre is the mean energy of the middle 80% of its filled states, over all its element's atoms, and its marks are the means around their 10% and 90% points. Its count includes its share of the bonds, so a formally empty shell has one too.", "What a shell has below the lowest energy that is counted, as in the 2s bands of N, O and F, is left out, so its count can be short.", "Energies are from the valence-band top, and states are counted down to −12 eV. A shell may have gaps between its marks, so its centre is a mean and needn't be a level. Weight in a distant band can pull a mark far out, and the centre too.", "The shares of the highest filled and the lowest empty state are means over any states that are degenerate with them. Those within 0.3 eV can differ, since a flatter band nearby can outweigh that state.", "The rest of the states lies in shells that aren't named, such as most elements' outer s, or in no orbital, as between the atoms. Most metals' empty p shells aren't projected on, so their neighbours' counts and shares take in part of that weight.", "These states are calculated without spin–orbit coupling, which would split Ta 5d.", "The remaining notes are on the crystal's structure and ground state.", "In a crystal of molecules, the gap in r²SCAN+rVV10 was typically 35 to 45% narrower than by G₀W₀ in our tests."], "structure": {"cell": {"a": 12.496, "c": 7.98}, "sites": [["Ta", "8g", 0.0475, 0.227, 0.0314], ["Cl", "8g", 0.0368, 0.2336, 0.743], ["Cl", "8g", 0.042, 0.1701, 0.3066], ["Cl", "8g", 0.0604, 0.6299, 0.0709], ["Cl", "8g", 0.1921, 0.7085, 0.4519], ["F", "8g", 0.0825, 0.8751, 0.0085]], "relaxed_in": "r²SCAN+rVV10", "starting_structure": "a calculated one from the Materials Project"}, "values": {"filled_shells": {"Ta 5d": {"electrons_per_atom": 2.6, "centre_eV": -2.88, "lower_mark_eV": -5.6, "upper_mark_eV": -1.4}, "Cl 3p": {"electrons_per_atom": 5.3, "centre_eV": -1.41, "lower_mark_eV": -3.0, "upper_mark_eV": -0.2}, "F 2p": {"electrons_per_atom": 5.5, "centre_eV": -4.72, "lower_mark_eV": -6.5, "upper_mark_eV": -2.1}}, "shares_within_0.3_eV_of_the_valence_band_top_percent": {"Cl 3p": 97, "Ta 5d": 1, "F 2p": 1, "the rest": 1}, "shares_within_0.3_eV_of_the_conduction_band_bottom_percent": {"Ta 5d": 69, "Cl 3p": 26, "F 2p": 1, "the rest": 4}, "shares_of_the_highest_filled_state_percent": {"Cl 3p": 98, "Ta 5d": 1}, "shares_of_the_lowest_empty_state_percent": {"Ta 5d": 73, "Cl 3p": 23, "F 2p": 1, "the rest": 4}}, "ground_state": {"method": "r²SCAN+rVV10", "program": "our DFT code", "energy_above_hull_meV_per_atom": 0, "magnetic_order": "none"}, "run_times": {"this_property": ["Our DFT code, r²SCAN+rVV10 single point with density of states (24 atoms, 4×4×4 k-mesh, 9×9×9 k-mesh for the density of states): 87 s on 16 vCPUs (AMD EPYC)."]}}